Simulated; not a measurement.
{"formula": "SrPt3Ge", "space_group": "P4/nmm", "property": "Bader charges", "method": {"name": "r²SCAN, with Bader's analysis of the density", "program": "our DFT code", "known_error": "In our tests on over 100 crystals, our DFT code's and VASP's mean charges of an element differed by 0.01 e in the median, and by about 0.3 e at most, in perchlorates, where our DFT code's match a calculation with all the electrons."}, "notes": ["Sites are numbered by element in the order of the structure's list, and are given only where an element's atoms differ by 0.05 e or more.", "A Bader charge is not an oxidation state: in a salt it's usually smaller, and in an alloy it also counts how the atoms share the space.", "Our own script averages the atoms' charges, and gives any maximum of the density on a bond between two like atoms of a non-metal or metalloid to those atoms.", "Electrons between the atoms, as in an electride, count as an atom's unless the density has a maximum there.", "The values leave out spin–orbit coupling."], "structure": {"origin_choice": 2, "cell": {"a": 5.889, "c": 5.569}, "sites": [["Sr", "2a", 0.75, 0.25, 0], ["Pt", "2c", 0.25, 0.25, 0.1668], ["Pt", "4e", 0, 0, 0.5], ["Ge", "2c", 0.25, 0.25, 0.7452]], "relaxed_in": "r²SCAN", "starting_structure": "a calculated one, made by putting other elements into a structure from the Materials Project or the Crystallography Open Database and relaxing it with the learned potential PET-OMat"}, "values": {"mean_charges_e": {"Sr": 1.44, "Pt": -0.63, "Ge": 0.44}, "charges_of_unlike_sites_e": {"Pt1": -0.82, "Pt2": -0.53}, "mean_basin_volumes_Å3": {"Sr": 16.7, "Pt": 21.8, "Ge": 14.5}}, "ground_state": {"method": "r²SCAN", "program": "our DFT code", "energy_above_hull_meV_per_atom": 42, "magnetic_order": "none"}, "notes_on_the_results": {"notes": ["The remaining notes are on the crystal's structure and ground state.", "The crystal lies 42 meV per atom above another structure of this formula, one built by analogy with a form of SrPt₃P, in space group Cmcm."]}, "run_times": {"this_property": ["Our DFT code, r²SCAN single point with Bader charges (10 atoms, 432 k-points): 25 s on 4 vCPUs (Intel Xeon)."]}}